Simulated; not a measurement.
{"property": "XPS core-level shifts at a defect", "host": "rock-salt MgO", "formula": "MgO", "space_group": "Fm-3m", "defect": "Ga on a site of Mg next to N on a site of O", "symbol": "Ga_Mg–N_O(0)", "charge": 0, "series": ["Core-level shifts of N in rock-salt MgO", "Core-level shifts of Ga in rock-salt MgO", "Core-level shifts of the host's atoms around a guest on a site of Mg next to N on a site of O in rock-salt MgO"], "method": "Every value is calculated by DFT, and not measured, in the plane-wave PAW program VASP 6.6.1. The cell has 160 sites, on a lattice from r²SCAN in our DFT code, with one mean-value k-point, a cutoff of 410 eV, a finer grid for the density than usual and the PAW files Ga_d_GW, Mg_GW, N and O. The start is the lowest state of this charge in an earlier search of many sites, shapes and spins, in r²SCAN and HSE06. Its relaxation is in the meta-GGA r²SCAN, as a closed shell. That state's bonds, charges and core levels are used to choose at most three atoms, within 5.5 Å of the defect. On that structure, r²SCAN, the screened hybrid HSE06 and the GGA PBEsol give each one's binding energy as the difference of two total energies (ΔSCF), without and with a whole core hole. Its electron leaves the cell, the valence electrons relax, and the atoms and the other core electrons are held. The hole has no spin, and there is no spin–orbit coupling. Such an energy holds a constant of the PAW file, so only its shift is given, from a reference in the same supercell. Our own code aligns each cell with the perfect one by its far atoms' core levels, and takes out the potential of a charged defect's images, as Kumagai and Oba's point charges (Phys. Rev. B 89, 195205) in the crystal's calculated static permittivity. Bader charges are from critic2, with the smooth valence density summed in the whole density's basins, so they can differ from all-electron ones. The warm-ups start from neutral atoms' density, which in a charged cell draws a harmless warning from VASP's mixer (BRMIX).", "definitions": "A positive shift is to a higher binding energy. It's that between two peaks of one sample, with one Fermi level, in the limit of few defects. A defect that moves the Fermi level also moves all the peaks together, which isn't counted. A charged defect's own potential is counted, with no screening by free carriers or by a nearby defect of the other sign. The initial-state part is from the Kohn–Sham core level in the ground state, and the screening part is the rest, which is negative where the electrons screen the hole better than at the reference. The final state is the one that an SCF with a closed shell reached, and there are no satellites, widths or intensities. Few atoms lie beside a dilute defect, so a shift doesn't show that its peak could be seen. A small v is a vacancy.", "lab_check": "This method missed its lab check, whose mark was a mean miss of 25%. On 36 shifts of a host's atom with one or two known bonds changed, r²SCAN's mean miss was 0.63 eV, or 56% of the measured shifts' mean size (59% in HSE06 and 52% in PBEsol). Of the 34 that were measured at 0.3 eV or more, it gave 33 the right sign and 1 almost no shift, but it gave the smaller shift of Si–H in silicon the wrong sign. All are lines of O, C, Si, Ge or As, so no metal's line was checked, and none was measured at a lone defect in a bulk crystal. They are of the same bond at a surface, at an interface or in a film, where its strain, screening and charge differ. Our shift was too large in 13 of the 14 where our defect was charged (mostly O–H), and too small in 15 of the 22 where it was neutral. On 6 shifts between two forms of a guest, mostly in heavily doped or implanted samples, r²SCAN's mean miss was 2.55 eV (89%), with every sign right. Most of that miss is from two shifts in SiO₂ between forms of opposite charge, which it made about 2.5 times too large.", "known_error": "In our tests in r²SCAN, a cell about twice as large moved 35 shifts at 16 charged defects by a mean 0.02 eV (1.5% of their mean size) and at most 0.08, and 12 shifts at 6 neutral ones by a mean 0.04 eV (6%) and at most 0.15, at a deep defect in silicon. A cutoff of 600 eV with harder PAW files for the light elements moved 20 shifts by a mean 0.01 eV (0.7%). Like atoms' core levels in the perfect cells differ by up to 0.04 eV, and mostly by under 0.01, so a shift of under 0.1 eV means little. Searching 61 defects again, with three times the random moves, found a lower state at 7 of their 183 stable charges (4%).", "notes": ["In our test on one pair of gas molecules, the frozen core of this PAW file for Mg made the Mg 2p shift 13% larger than all-electron ΔSCF's in PySCF."], "lines": [{"line": "N 1s", "atom": "N1", "which": "the defect's own N", "neighbours_in_r²SCAN": "1 Ga at 1.92 Å and 5 Mg at 2.09 to 2.13 Å", "Bader_charge_in_r²SCAN_e": -2.11, "against": "the line of N_O(-1) in the same crystal", "shift_eV": {"r²SCAN": 1.38, "HSE06": 1.37, "PBEsol": 1.33}, "agreement_between_methods": "The three methods agree on the sign. They span 0.05 eV, or 4% of their mean size.", "parts_in_r²SCAN_eV": {"initial_state": 1.52, "screening": -0.14}, "alignment_and_images_included_in_r²SCAN_eV": 0.4, "reference_sites_in_r²SCAN": [{"neighbours": "6 Mg at 2.05 Å", "Bader_charge_e": -2.32}]}, {"line": "Ga 2p", "atom": "Ga2", "which": "the defect's own Ga", "neighbours_in_r²SCAN": "1 N at 1.92 Å and 5 O at 2.10 to 2.11 Å", "Bader_charge_in_r²SCAN_e": 1.81, "against": "the line of Ga_Mg(+1) in the same crystal", "shift_eV": {"r²SCAN": -0.91, "HSE06": -0.9, "PBEsol": -0.86}, "agreement_between_methods": "The three methods agree on the sign. They span 0.05 eV, or 6% of their mean size.", "parts_in_r²SCAN_eV": {"initial_state": -0.75, "screening": -0.16}, "alignment_and_images_included_in_r²SCAN_eV": -0.36, "reference_sites_in_r²SCAN": [{"neighbours": "6 O at 2.03 Å", "Bader_charge_e": 1.91}]}, {"line": "Mg 2p", "atom": "Mg5", "which": "the Mg whose bonds the defect changes most, or one of several such, which is on or near a site of its own, 2.1 Å from the nearest part of the defect", "neighbours_in_r²SCAN": "1 N at 2.09 Å and 5 O at 2.10 to 2.14 Å", "Bader_charge_in_r²SCAN_e": 1.67, "against": "the line of Mg in the perfect crystal", "shift_eV": {"r²SCAN": -0.44, "HSE06": -0.44, "PBEsol": -0.41}, "agreement_between_methods": "The three methods agree on the sign. They span 0.03 eV, or 7% of their mean size.", "parts_in_r²SCAN_eV": {"initial_state": -0.34, "screening": -0.1}, "alignment_and_images_included_in_r²SCAN_eV": 0.03, "reference_sites_in_r²SCAN": [{"neighbours": "6 O at 2.10 Å", "Bader_charge_e": 1.67}]}], "structure_in_r²SCAN": {"shape": "One N lies on a 6-fold site of O, with 1 Ga at 1.92 Å and 5 Mg at 2.09 to 2.13 Å. One Ga lies on a 6-fold site of Mg, with 1 N at 1.92 Å and 5 O at 2.10 to 2.11 Å. Those two atoms are 1.92 Å apart.", "largest_force_eV_per_Å": 0.01, "triplet_above_the_closed_shell_at_this_structure_and_k_point_eV": 5.3, "nearest_and_most_shifted_atoms": {"columns": "atom, x, y and z (Å from the defect's middle), Bader charge (e), and initial-state shift (eV; Ga 2p, Mg 2p, N 1s and O 1s) from its own site in the perfect crystal, or for one of the defect's own atoms from its reference", "rows": ["N1 0.000 -0.958 0.001 -2.11 +1.52", "Ga2 0.000 0.958 -0.001 +1.81 -0.75", "Mg3 2.090 -1.045 0.001 +1.67 -0.34", "Mg4 0.000 -1.046 -2.089 +1.67 -0.33", "Mg5 -0.001 -1.045 2.091 +1.67 -0.34", "Mg6 -2.091 -1.046 0.001 +1.67 -0.34", "O7 0.000 1.100 -2.096 -1.61 +0.34", "O8 2.097 1.100 0.001 -1.61 +0.34", "O9 0.000 1.100 2.098 -1.61 +0.34", "O10 -2.098 1.099 0.000 -1.61 +0.34", "O11 0.000 3.073 0.001 -1.60 +0.50", "Mg12 0.000 -3.089 0.001 +1.67 -0.17", "Mg13 2.115 1.067 -2.114 +1.67 +0.07", "Mg14 -2.116 1.067 -2.113 +1.67 +0.07", "Mg15 2.114 1.067 2.115 +1.67 +0.07", "Mg16 -2.114 1.067 2.115 +1.67 +0.07"]}, "references": {"Ga_Mg(+1)": "One Ga lies on a 6-fold site of Mg, with 6 O at 2.03 Å.", "N_O(-1)": "One N lies on a 6-fold site of O, with 6 Mg at 2.05 Å."}, "primitive_cell_Å": ["2.1019 -2.1019 0.0000", "-2.1019 0.0000 -2.1019", "2.1019 2.1019 0.0000"], "supercell_matrix": [[1, 4, 5], [-1, -2, 3], [3, -2, -1]], "nearest_image_Å": 12.6}, "run_times": ["r²SCAN relaxation in VASP, with core levels and a triplet's single point, 3 runs (160 atoms): 417 to 612 s each on 16 vCPUs (AMD EPYC).", "r²SCAN relaxation of the perfect cell in VASP, with core levels (160 atoms): 172 s on 16 vCPUs (AMD EPYC).", "r²SCAN single point in VASP, and its Bader charges in critic2, 4 runs (160 atoms): 252 to 429 s each on 16 vCPUs (AMD EPYC, Intel Xeon).", "r²SCAN single points without a core hole and with each, in VASP, from a semilocal warm-up, 5 runs (160 atoms): 284 to 1,265 s each on 16 vCPUs (AMD EPYC).", "HSE06 single point without a core hole, in VASP, from a semilocal warm-up, 4 runs (160 atoms): 520 to 808 s each on 16 vCPUs (AMD EPYC, Intel Xeon).", "HSE06 single point with a core hole, in VASP, from a semilocal warm-up, 7 runs (160 atoms): 444 to 887 s each on 16 vCPUs (AMD EPYC, Intel Xeon).", "PBEsol single points without a core hole and with each, in VASP, from a semilocal warm-up, 5 runs (160 atoms): 120 to 467 s each on 16 vCPUs (AMD EPYC, Intel Xeon).", "PBEsol single point without a core hole, in VASP, from a semilocal warm-up (160 atoms): 72 s on 16 vCPUs (AMD EPYC)."]}